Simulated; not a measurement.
{"fragment": "CH3CH2OH", "formula": "C2H6O", "covered_by": "chd*, 3 in the cell, or 1.9 a nm²", "abbreviations": {"chd": "1,3-cyclohexadiene, C6H8"}, "face": "Ru(0001)", "about": "Part of a network of reactions for the thermal atomic layer deposition of Ru on itself. The slab was cut from the crystal at rev-vdW-DF2's lattice (a = 2.711, c = 4.276 Å), and is 6.4 Å thick, with its lowest 50% of atoms held. In rev-vdW-DF2's tests of this slab with Cl, CO and an adatom, a finer k-mesh than the energies' moved an energy of adsorption by up to 0.01 eV (0.5%), a wider cell (where the site was the same) by 0.01 eV (0.6%), and more held layers by 0.07 eV (3.3%), where the percentages are of those energies' mean size.", "method": "Plane-wave PAW DFT in our DFT code. rev-vdW-DF2 made the structures and vibrations, from starts that learned potentials proposed, and r²SCAN+rVV10, optB88-vdW and RPBE are single points on those structures. optB88-vdW is close kin to rev-vdW-DF2, so their agreement shows little. RPBE has no dispersion, so it binds large fragments too weakly, to the slab and to each other. A star marks what is adsorbed. Energies are electronic, with no zero-point energy unless they say so. PET-MAD ran with D3 dispersion. The slab is Ru100, with its lowest 50 atoms held, in a cell of 1.59 nm² by 25 Å, with a dipole correction. Its k-mesh is 2×2 shifted for structures and 3×3 shifted for energies, which are extrapolated from a Gaussian smearing of 0.2 eV. Each energy had a search for lower electronic states. rev-vdW-DF2's also tested for a magnet, and the other methods have spin only where it found one. In a bond or a structure the slab's atoms are marked (s) and the layer's (l), and z is from the slab's highest atom under the layer alone. Atoms count as bonded within 1.22 times the sum of their covalent radii plus 0.1 Å, and hollows of different stacking aren't told apart. Wavenumbers are with the slab held still, so by the reduced mass the stretch of a bond to one of its atoms is too low, by up to about half where that atom is much the lighter. The layer is held still too, so the stretch of a heavy atom's bond to one of its light atoms can be several times too low. The layer's copies are spectators, and whatever the equation names is added to them. Every structure has that same count, which stay whole on the slab but are arranged anew, and its energy is taken against the layer alone, as its own search arranged it, which needn't be the lowest way. What is added can squeeze the spectators into the rest of a small cell, which can cost more than on a wide face at this coverage. Only a metal atom that is added, bare or in a complex, may bond to spectators, and not if one of its ligands is their like. Any other bond to one counts as another species, and so as another step. Whether such a layer would form, or last at a process's temperature, isn't tested here.", "the_layer_alone_in_rev-vdW-DF2": {"copies_by_their_bonds": {"C to 1 Ru (×3); C to 2 Ru; H to 1 Ru": 3}}, "known_errors": ["Against 9 binding energies of H, O and small molecules on Ru, Rh and Ir, derived from measurements, the mean absolute error was 0.33 eV (29% of the mean size) in rev-vdW-DF2, 0.49 (43%) in r²SCAN+rVV10, 0.33 (29%) in optB88-vdW and 0.29 (25%) in RPBE. In rev-vdW-DF2, all of them were too strong. RPBE's error is mostly that of NH₃ and two alkanes, which it binds too weakly or not at all. In rev-vdW-DF2, 7 differences between them of over 0.2 eV (0.61 on average) were 25% off, and 100% had the right sign. So rev-vdW-DF2 missed our pass mark (0.2 eV and 25%, with differences under 50% off and 85% right in sign). Trends between faces are barely tested. No measured case had a halogen, a precursor or a large ligand, or was on Mo or a compound.", "That check is of clean faces. Among spectators only two values were checked, water's binding among O on Ru and CO's barrier to burning among O on Rh (with 0.44 of a layer, against the measured 0.5), and the mean absolute error was 0.18 eV (20% of the mean size) in rev-vdW-DF2, 0.33 (37%) in r²SCAN+rVV10, 0.18 (21%) in optB88-vdW and 0.27 (30%) in RPBE. These are too few for a pass.", "A lower arrangement may exist. A fragment that is no step's reactant has seldom had such a start.", "Of 161 random states and tops on covered faces, a search twice as long from another seed found one lower by over 0.1 eV for 29 (18%), by 1.12 eV at most, and only a higher one for 25. It found one for 1 of the 2 that had none.", "In 14 random cases with no spin in the narrower cells, VASP's r²SCAN+rVV10 gave the saddles' heights over their two ends within 0.008 eV of this program's on average (1.0% of their mean size), and 0.04 eV at worst."], "search": "The learned potential PET-MAD relaxed 73 starts, and then 32 changes to the lowest. Another learned potential relaxed the lowest again. DFT relaxed 4 of the proposed structures.", "reaction": "CH3CH2OH(g) → CH3CH2OH*", "its_energy_eV": {"covered": {"rev-vdW-DF2": -0.68, "r²SCAN+rVV10": -0.67, "optB88-vdW": -0.83, "RPBE": 0.24, "range": "1.07 eV, 177% of their mean size (0.16 eV without RPBE)", "signs": "differ, but only by RPBE's"}, "clean": {"rev-vdW-DF2": -0.83, "r²SCAN+rVV10": -1.02, "optB88-vdW": -0.88, "RPBE": -0.03}}, "rise_from_the_clean_face_eV": {"rev-vdW-DF2": 0.16, "r²SCAN+rVV10": 0.34, "optB88-vdW": 0.05, "RPBE": 0.27, "range": "0.29 eV, 141% of their mean size (0.29 eV without RPBE)", "signs": "agree"}, "in_rev-vdW-DF2": {"bonded": "O to 1 Ru", "bonded_on_the_clean_face": "O to 1 Ru", "bonds_to_the_slab_Å": {"O8–Ru(s)": [2.34]}, "own_bonds_Å": {"C1–H2": 1.1, "C1–H3": 1.11, "C1–H4": 1.1, "C1–C5": 1.51, "C5–H6": 1.11, "C5–H7": 1.1, "C5–O8": 1.46, "O8–H9": 0.99}, "bader_charge_e": -0.03, "bader_charges_e": {"C1": 0.02, "H2": 0.0, "H3": 0.01, "H4": 0.01, "C5": 0.44, "H6": 0.01, "H7": 0.0, "O8": -1.05, "H9": 0.53}, "work_function_eV": {"the_layer_alone": 3.68, "with_it": 3.71}, "wavenumbers_cm-1": "56 71 102 111 154 198 276 408 536 779 845 998 1032 1121 1202 1245 1344 1375 1415 1425 1441 2831 2883 2939 2979 3013 3325", "to_the_nearest_spectators_Å": ["O8–H(l) 2.56", "H3–H(l) 2.65", "H6–H(l) 2.66"], "structure_Å": "C1 0.00 0.00 3.43; H2 -0.61 0.72 4.00; H3 -0.56 -0.28 2.52; H4 0.15 -0.90 4.04; C5 1.33 0.60 3.05; H6 1.94 -0.13 2.47; H7 1.91 0.91 3.94; O8 1.10 1.77 2.23; H9 1.96 2.24 2.08; Ru(s) 0.91 1.61 -0.09; H(l) 0.03 4.09 2.49; H(l) -0.29 -2.90 2.24; H(l) 4.56 -0.60 2.51"}, "notes": ["Some of the clean face's values are from a cell of another width."], "run_times": ["a search for a fragment's layers with the learned potential PET-MAD (226 atoms): 4,389 s on 16 vCPUs (AMD EPYC).", "anneals by molecular dynamics, and relaxations with a learned potential, and not DFT (142 atoms): 111 s on one shared H100.", "relaxations with a learned potential, and not DFT, 2 runs (142 to 151 atoms): 1 to 2 s each on one shared H100.", "rev-vdW-DF2 relaxation of a slab in our DFT code, 8 runs (142 to 151 atoms): 220 to 1,860 s each on 16 vCPUs (AMD EPYC, Intel Xeon).", "rev-vdW-DF2 single point on a slab in our DFT code, with a search for lower electronic states, 4 runs (142 to 151 atoms): 130 to 1,079 s each on 16 vCPUs (AMD EPYC, Intel Xeon).", "a search for a fragment's poses with the learned potential PET-MAD (109 atoms): 677 s on 16 vCPUs (AMD EPYC).", "a search for a fragment's poses among spectators with the learned potential PET-MAD (151 atoms): 637 s on 16 vCPUs (Intel Xeon).", "r²SCAN+rVV10 single point on a slab in our DFT code, with a search for lower electronic states, 2 runs (142 to 151 atoms): 298 to 1,642 s each on 16 vCPUs (AMD EPYC, Intel Xeon).", "optB88-vdW single point on a slab in our DFT code, with a search for lower electronic states, 2 runs (142 to 151 atoms): 106 to 156 s each on 16 vCPUs (AMD EPYC, Intel Xeon).", "RPBE single point on a slab in our DFT code, with a search for lower electronic states, 2 runs (142 to 151 atoms): 69 to 87 s each on 16 vCPUs (AMD EPYC).", "rev-vdW-DF2 force constants of an adsorbate by finite differences in our DFT code, 2 runs (151 atoms): 858 to 1,594 s each on 16 vCPUs (AMD EPYC)."]}